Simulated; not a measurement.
{"formula": "Pb4(CO3)Cl6·H2O", "space_group": "P2_1/m", "property": "infrared spectrum", "method": {"name": "r²SCAN+rVV10, from the harmonic vibrations at Γ and the Born charges, with the response to a field in r²SCAN", "program": "dft", "known_error": "In our tests of r²SCAN on 200 measured infrared and Raman lines of 41 crystals, half of the frequencies were within 1.6% and nine in ten within 7%, soft ones worst, but no intensity was compared with a measurement."}, "notes": ["By symmetry, the optical modes are 29Ag + 22Bg, seen in Raman spectra alone; and 21Au + 27Bu, seen in infrared spectra alone.", "Only a few kinds of bond are examined in naming a mode's motion, so it may also stretch others.", "The lines are at their harmonic, transverse frequencies. Stability away from Γ wasn't calculated. Intensities are areas, averaged over directions and for a mole of the formula as it's written. A relative one has the largest as 100, and is null where symmetry forbids the line. Brackets give the direction of the field that is absorbed. Only the main shares of the kinetic energy are given.", "Harmonic stretches of bonds to H lie several per cent above the real ones.", "The values leave out spin–orbit coupling.", "The remaining notes are on the crystal's structure and ground state.", "The gap in r²SCAN+rVV10 is typically 20 to 30% too narrow, by our tests.", "With spin–orbit coupling a gap in r²SCAN+rVV10 is usually too narrow, so it needn't be nearer the real one than the gap without."], "caution": "Some of these results are doubtful; see the notes after them.", "values": {"infrared_active_lines": 48, "strongest_line_cm-1": 1452, "its_intensity_km_per_mol": 2233, "total_intensity_km_per_mol": 9857, "highest_polar_longitudinal_frequency_cm-1": 3589, "lines": [{"frequency_cm-1": 12, "symmetry": "Bg", "relative_intensity": null, "raman_active": true, "kinetic_energy": "Pb 81%"}, {"frequency_cm-1": 25, "symmetry": "Bu (⊥ b)", "relative_intensity": 0, "raman_active": false, "kinetic_energy": "Pb 87%"}, {"frequency_cm-1": 27, "symmetry": "Au (∥ b)", "relative_intensity": 0, "raman_active": false, "kinetic_energy": "Pb 86%"}, {"frequency_cm-1": 27, "symmetry": "Ag", "relative_intensity": null, "raman_active": true, "kinetic_energy": "Pb 91%"}, {"frequency_cm-1": 29, "symmetry": "Au (∥ b)", "relative_intensity": 2, "raman_active": false, "kinetic_energy": "Pb 87%"}, {"frequency_cm-1": 32, "symmetry": "Ag", "relative_intensity": null, "raman_active": true, "kinetic_energy": "Pb 99%"}, {"frequency_cm-1": 32, "symmetry": "Ag", "relative_intensity": null, "raman_active": true, "kinetic_energy": "Pb 97%"}, {"frequency_cm-1": 33, "symmetry": "Bu (⊥ b)", "relative_intensity": 0, "raman_active": false, "kinetic_energy": "Pb 97%"}, {"frequency_cm-1": 39, "symmetry": "Bg", "relative_intensity": null, "raman_active": true, "kinetic_energy": "Pb 91%"}, {"frequency_cm-1": 40, "symmetry": "Bg", "relative_intensity": null, "raman_active": true, "kinetic_energy": "Pb 96%"}, {"frequency_cm-1": 42, "symmetry": "Au (∥ b)", "relative_intensity": 0, "raman_active": false, "kinetic_energy": "Pb 97%"}, {"frequency_cm-1": 43, "symmetry": "Ag", "relative_intensity": null, "raman_active": true, "kinetic_energy": "Pb 95%"}, {"frequency_cm-1": 46, "symmetry": "Ag", "relative_intensity": null, "raman_active": true, "kinetic_energy": "Pb 90%"}, {"frequency_cm-1": 47, "symmetry": "Bg", "relative_intensity": null, "raman_active": true, "kinetic_energy": "Pb 91%"}, {"frequency_cm-1": 52, "symmetry": "Au (∥ b)", "relative_intensity": 1, "raman_active": false, "kinetic_energy": "Pb 88%"}, {"frequency_cm-1": 62, "symmetry": "Bu (⊥ b)", "relative_intensity": 4, "raman_active": false, "kinetic_energy": "Pb 75%, Cl 23%"}, {"frequency_cm-1": 64, "symmetry": "Ag", "relative_intensity": null, "raman_active": true, "kinetic_energy": "Pb 82%"}, {"frequency_cm-1": 72, "symmetry": "Bg", "relative_intensity": null, "raman_active": true, "kinetic_energy": "Pb 77%, Cl 21%"}, {"frequency_cm-1": 72, "symmetry": "Bu (⊥ b)", "relative_intensity": 28, "raman_active": false, "kinetic_energy": "Cl 61%, Pb 33%"}, {"frequency_cm-1": 75, "symmetry": "Bu (⊥ b)", "relative_intensity": 20, "raman_active": false, "kinetic_energy": "Cl 42%, Pb 38%, O 16%"}, {"frequency_cm-1": 82, "symmetry": "Au (∥ b)", "relative_intensity": 4, "raman_active": false, "kinetic_energy": "Cl 77%, Pb 22%"}, {"frequency_cm-1": 84, "symmetry": "Bu (⊥ b)", "relative_intensity": 2, "raman_active": false, "kinetic_energy": "Pb 64%, Cl 30%"}, {"frequency_cm-1": 89, "symmetry": "Bu (⊥ b)", "relative_intensity": 13, "raman_active": false, "kinetic_energy": "Cl 61%, Pb 33%"}, {"frequency_cm-1": 96, "symmetry": "Au (∥ b)", "relative_intensity": 27, "raman_active": false, "kinetic_energy": "Cl 74%, Pb 20%"}, {"frequency_cm-1": 99, "symmetry": "Au (∥ b)", "relative_intensity": 0, "raman_active": false, "kinetic_energy": "Cl 79%"}, {"frequency_cm-1": 100, "symmetry": "Ag", "relative_intensity": null, "raman_active": true, "kinetic_energy": "Pb 51%, Cl 35%"}, {"frequency_cm-1": 108, "symmetry": "Ag", "relative_intensity": null, "raman_active": true, "kinetic_energy": "Cl 65%, Pb 16%, O 15%"}, {"frequency_cm-1": 110, "symmetry": "Bu (⊥ b)", "relative_intensity": 9, "raman_active": false, "kinetic_energy": "Pb 58%, Cl 35%"}, {"frequency_cm-1": 110, "symmetry": "Bg", "relative_intensity": null, "raman_active": true, "kinetic_energy": "Cl 75%, Pb 24%"}, {"frequency_cm-1": 115, "symmetry": "Bg", "relative_intensity": null, "raman_active": true, "kinetic_energy": "Cl 81%"}, {"frequency_cm-1": 115, "symmetry": "Bu (⊥ b)", "relative_intensity": 1, "raman_active": false, "kinetic_energy": "Cl 58%, Pb 26%"}, {"frequency_cm-1": 118, "symmetry": "Ag", "relative_intensity": null, "raman_active": true, "kinetic_energy": "Cl 67%, Pb 25%"}, {"frequency_cm-1": 121, "symmetry": "Au (∥ b)", "relative_intensity": 0, "raman_active": false, "kinetic_energy": "Cl 94%"}, {"frequency_cm-1": 124, "symmetry": "Ag", "relative_intensity": null, "raman_active": true, "kinetic_energy": "Cl 87%"}, {"frequency_cm-1": 124, "symmetry": "Au (∥ b)", "relative_intensity": 4, "raman_active": false, "kinetic_energy": "Cl 94%"}, {"frequency_cm-1": 125, "symmetry": "Bg", "relative_intensity": null, "raman_active": true, "kinetic_energy": "Cl 76%"}, {"frequency_cm-1": 126, "symmetry": "Au (∥ b)", "relative_intensity": 0, "raman_active": false, "kinetic_energy": "Cl 97%"}, {"frequency_cm-1": 136, "symmetry": "Bu (⊥ b)", "relative_intensity": 2, "raman_active": false, "kinetic_energy": "Cl 82%"}, {"frequency_cm-1": 139, "symmetry": "Au (∥ b)", "relative_intensity": 3, "raman_active": false, "kinetic_energy": "Cl 80%"}, {"frequency_cm-1": 140, "symmetry": "Ag", "relative_intensity": null, "raman_active": true, "kinetic_energy": "Cl 74%"}, {"frequency_cm-1": 140, "symmetry": "Bg", "relative_intensity": null, "raman_active": true, "kinetic_energy": "Cl 94%"}, {"frequency_cm-1": 141, "symmetry": "Ag", "relative_intensity": null, "raman_active": true, "kinetic_energy": "Cl 91%"}, {"frequency_cm-1": 142, "symmetry": "Bg", "relative_intensity": null, "raman_active": true, "kinetic_energy": "Cl 99%"}, {"frequency_cm-1": 145, "symmetry": "Ag", "relative_intensity": null, "raman_active": true, "kinetic_energy": "Cl 86%"}, {"frequency_cm-1": 147, "symmetry": "Bg", "relative_intensity": null, "raman_active": true, "kinetic_energy": "Cl 90%"}, {"frequency_cm-1": 149, "symmetry": "Bu (⊥ b)", "relative_intensity": 2, "raman_active": false, "kinetic_energy": "Cl 81%, O 15%"}, {"frequency_cm-1": 154, "symmetry": "Ag", "relative_intensity": null, "raman_active": true, "kinetic_energy": "Cl 93%"}, {"frequency_cm-1": 159, "symmetry": "Bu (⊥ b)", "relative_intensity": 2, "raman_active": false, "kinetic_energy": "Cl 59%, O 31%"}, {"frequency_cm-1": 160, "symmetry": "Bg", "relative_intensity": null, "raman_active": true, "kinetic_energy": "Cl 84%"}, {"frequency_cm-1": 163, "symmetry": "Ag", "relative_intensity": null, "raman_active": true, "kinetic_energy": "Cl 43%, O 40%"}, {"frequency_cm-1": 163, "symmetry": "Bu (⊥ b)", "relative_intensity": 2, "raman_active": false, "kinetic_energy": "Cl 50%, O 34%"}, {"frequency_cm-1": 165, "symmetry": "Au (∥ b)", "relative_intensity": 0, "raman_active": false, "kinetic_energy": "Cl 42%, O 41%"}, {"frequency_cm-1": 171, "symmetry": "Ag", "relative_intensity": null, "raman_active": true, "kinetic_energy": "Cl 84%"}, {"frequency_cm-1": 174, "symmetry": "Bg", "relative_intensity": null, "raman_active": true, "kinetic_energy": "Cl 53%, O 35%"}, {"frequency_cm-1": 174, "symmetry": "Ag", "relative_intensity": null, "raman_active": true, "kinetic_energy": "O 47%, Cl 41%"}, {"frequency_cm-1": 175, "symmetry": "Ag", "relative_intensity": null, "raman_active": true, "kinetic_energy": "O 70%, Cl 21%", "motion": "shifts H₂O groups"}, {"frequency_cm-1": 177, "symmetry": "Bu (⊥ b)", "relative_intensity": 2, "raman_active": false, "kinetic_energy": "Cl 83%"}, {"frequency_cm-1": 179, "symmetry": "Bu (⊥ b)", "relative_intensity": 0, "raman_active": false, "kinetic_energy": "Cl 57%, O 32%"}, {"frequency_cm-1": 182, "symmetry": "Bg", "relative_intensity": null, "raman_active": true, "kinetic_energy": "Cl 61%, O 28%"}, {"frequency_cm-1": 182, "symmetry": "Au (∥ b)", "relative_intensity": 2, "raman_active": false, "kinetic_energy": "Cl 69%, O 23%"}, {"frequency_cm-1": 185, "symmetry": "Bu (⊥ b)", "relative_intensity": 0, "raman_active": false, "kinetic_energy": "O 75%, Cl 17%", "motion": "shifts H₂O groups"}, {"frequency_cm-1": 195, "symmetry": "Ag", "relative_intensity": null, "raman_active": true, "kinetic_energy": "Cl 64%, O 33%"}, {"frequency_cm-1": 202, "symmetry": "Bu (⊥ b)", "relative_intensity": 0, "raman_active": false, "kinetic_energy": "Cl 87%"}, {"frequency_cm-1": 209, "symmetry": "Ag", "relative_intensity": null, "raman_active": true, "kinetic_energy": "Cl 50%, O 39%"}, {"frequency_cm-1": 212, "symmetry": "Au (∥ b)", "relative_intensity": 0, "raman_active": false, "kinetic_energy": "O 76%, Cl 18%", "motion": "turns CO₃ groups"}, {"frequency_cm-1": 215, "symmetry": "Bg", "relative_intensity": null, "raman_active": true, "kinetic_energy": "O 72%, Cl 23%", "motion": "turns CO₃ groups"}, {"frequency_cm-1": 218, "symmetry": "Bu (⊥ b)", "relative_intensity": 0, "raman_active": false, "kinetic_energy": "Cl 66%, O 32%"}, {"frequency_cm-1": 226, "symmetry": "Bu (⊥ b)", "relative_intensity": 0, "raman_active": false, "kinetic_energy": "Cl 55%, O 37%"}, {"frequency_cm-1": 230, "symmetry": "Ag", "relative_intensity": null, "raman_active": true, "kinetic_energy": "Cl 71%, O 27%"}, {"frequency_cm-1": 245, "symmetry": "Bg", "relative_intensity": null, "raman_active": true, "kinetic_energy": "O 86%"}, {"frequency_cm-1": 246, "symmetry": "Au (∥ b)", "relative_intensity": 2, "raman_active": false, "kinetic_energy": "O 83%"}, {"frequency_cm-1": 260, "symmetry": "Au (∥ b)", "relative_intensity": 4, "raman_active": false, "kinetic_energy": "O 76%"}, {"frequency_cm-1": 263, "symmetry": "Bg", "relative_intensity": null, "raman_active": true, "kinetic_energy": "O 74%"}, {"frequency_cm-1": 301, "symmetry": "Bu (⊥ b)", "relative_intensity": 0, "raman_active": false, "kinetic_energy": "O 86%", "motion": "shifts H₂O groups"}, {"frequency_cm-1": 302, "symmetry": "Ag", "relative_intensity": null, "raman_active": true, "kinetic_energy": "O 84%", "motion": "shifts H₂O groups"}, {"frequency_cm-1": 367, "symmetry": "Au (∥ b)", "relative_intensity": 13, "raman_active": false, "kinetic_energy": "H 73%, O 25%", "motion": "turns H₂O groups"}, {"frequency_cm-1": 383, "symmetry": "Bg", "relative_intensity": null, "raman_active": true, "kinetic_energy": "H 77%, O 20%", "motion": "turns H₂O groups"}, {"frequency_cm-1": 591, "symmetry": "Bg", "relative_intensity": null, "raman_active": true, "kinetic_energy": "H 99%", "motion": "turns H₂O groups"}, {"frequency_cm-1": 591, "symmetry": "Au (∥ b)", "relative_intensity": 0, "raman_active": false, "kinetic_energy": "H 99%", "motion": "turns H₂O groups"}, {"frequency_cm-1": 672, "symmetry": "Bu (⊥ b)", "relative_intensity": 2, "raman_active": false, "kinetic_energy": "O 92%", "motion": "bends CO₃ groups"}, {"frequency_cm-1": 673, "symmetry": "Ag", "relative_intensity": null, "raman_active": true, "kinetic_energy": "O 92%", "motion": "bends CO₃ groups"}, {"frequency_cm-1": 691, "symmetry": "Ag", "relative_intensity": null, "raman_active": true, "kinetic_energy": "H 90%", "motion": "turns H₂O groups"}, {"frequency_cm-1": 692, "symmetry": "Bu (⊥ b)", "relative_intensity": 22, "raman_active": false, "kinetic_energy": "H 90%", "motion": "turns H₂O groups"}, {"frequency_cm-1": 716, "symmetry": "Au (∥ b)", "relative_intensity": 4, "raman_active": false, "kinetic_energy": "O 93%", "motion": "bends CO₃ groups"}, {"frequency_cm-1": 716, "symmetry": "Bg", "relative_intensity": null, "raman_active": true, "kinetic_energy": "O 93%", "motion": "bends CO₃ groups"}, {"frequency_cm-1": 841, "symmetry": "Bu (⊥ b)", "relative_intensity": 3, "raman_active": false, "kinetic_energy": "C 78%, O 21%", "motion": "bends CO₃ groups"}, {"frequency_cm-1": 842, "symmetry": "Ag", "relative_intensity": null, "raman_active": true, "kinetic_energy": "C 77%, O 22%", "motion": "bends CO₃ groups"}, {"frequency_cm-1": 1070, "symmetry": "Bu (⊥ b)", "relative_intensity": 0, "raman_active": false, "kinetic_energy": "O 100%", "motion": "stretches C–O symmetrically"}, {"frequency_cm-1": 1070, "symmetry": "Ag", "relative_intensity": null, "raman_active": true, "kinetic_energy": "O 100%", "motion": "stretches C–O symmetrically"}, {"frequency_cm-1": 1368, "symmetry": "Bu (⊥ b)", "relative_intensity": 62, "raman_active": false, "kinetic_energy": "C 71%, O 27%", "motion": "stretches C–O antisymmetrically"}, {"frequency_cm-1": 1373, "symmetry": "Ag", "relative_intensity": null, "raman_active": true, "kinetic_energy": "C 71%, O 27%", "motion": "stretches C–O antisymmetrically"}, {"frequency_cm-1": 1452, "symmetry": "Au (∥ b)", "relative_intensity": 100, "raman_active": false, "kinetic_energy": "C 74%, O 26%", "motion": "stretches C–O antisymmetrically"}, {"frequency_cm-1": 1453, "symmetry": "Bg", "relative_intensity": null, "raman_active": true, "kinetic_energy": "C 74%, O 26%", "motion": "stretches C–O antisymmetrically"}, {"frequency_cm-1": 1616, "symmetry": "Bu (⊥ b)", "relative_intensity": 21, "raman_active": false, "kinetic_energy": "H 90%", "motion": "bends H₂O groups"}, {"frequency_cm-1": 1621, "symmetry": "Ag", "relative_intensity": null, "raman_active": true, "kinetic_energy": "H 91%", "motion": "bends H₂O groups"}, {"frequency_cm-1": 3555, "symmetry": "Ag", "relative_intensity": null, "raman_active": true, "kinetic_energy": "H 96%", "motion": "stretches O–H symmetrically"}, {"frequency_cm-1": 3559, "symmetry": "Bu (⊥ b)", "relative_intensity": 48, "raman_active": false, "kinetic_energy": "H 96%", "motion": "stretches O–H symmetrically"}, {"frequency_cm-1": 3586, "symmetry": "Au (∥ b)", "relative_intensity": 26, "raman_active": false, "kinetic_energy": "H 93%", "motion": "stretches O–H antisymmetrically"}, {"frequency_cm-1": 3586, "symmetry": "Bg", "relative_intensity": null, "raman_active": true, "kinetic_energy": "H 93%", "motion": "stretches O–H antisymmetrically"}]}, "structure": {"cell": {"a": 4.176, "b": 9.162, "c": 16.496, "beta": 91.68}, "sites": [["Pb", "2e", 0.2406, 0.25, 0.4631], ["Pb", "2e", 0.2498, 0.25, 0.9856], ["Pb", "4f", 0.3065, 0.5119, 0.7675], ["H", "4f", 0.258, 0.6667, 0.3976], ["C", "2e", 0.9097, 0.25, 0.7446], ["O", "2e", 0.173, 0.25, 0.7883], ["O", "2e", 0.7466, 0.25, 0.5655], ["O", "4f", 0.2094, 0.6273, 0.2788], ["Cl", "2e", 0.2143, 0.25, 0.2821], ["Cl", "2e", 0.7576, 0.25, 0.1043], ["Cl", "4f", 0.2606, 0.5495, 0.0863], ["Cl", "4f", 0.2666, 0.5296, 0.5869]], "relaxed_in": "r²SCAN+rVV10", "starting_structure": "a measured one from the Crystallography Open Database"}, "ground_state": {"method": "r²SCAN+rVV10", "program": "dft", "energy_above_hull_meV_per_atom": 0, "magnetic_order": "none"}, "notes_on_the_results": {"notes": ["The Born charges, as means over directions and each element's atoms, are 3.60 for Pb, 0.61 for H, 2.30 for C, −1.83 for O and −1.76 for Cl. A line's dipole needn't follow from the mean Born charges, since their principal values run from 2.87 to 4.43 for Pb, from 0.38 to 0.93 for H, from 0.02 to 4.04 for C, from −3.24 to −0.59 for O and from −2.21 to −1.25 for Cl.", "The lowest vibration at Γ, at 12 cm⁻¹, is too near zero to tell whether the crystal would distort."]}, "run_times": {"this_property": ["r²SCAN+rVV10 finite-difference Γ-point phonons with their ground state (34 atoms, 16 k-points): 7.1 min on 16 vCPUs (Intel Xeon).", "r²SCAN DFPT permittivity and Born charges with their ground state (34 atoms, 16 k-points, further k-points of its own for the field's response): 37 s on 16 vCPUs (AMD EPYC).", "Together these used 2.1 vCPU-hours."]}}